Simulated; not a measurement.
{"formula": "K2PtRh2Se6", "space_group": "C2/m", "property": "Bader charges", "method": {"name": "r²SCAN+rVV10, with Bader's analysis of the density", "program": "our DFT code", "known_error": "In our tests on over 100 crystals, our DFT code's and VASP's mean charges of an element differed by 0.01 e in the median, and by about 0.3 e at most, in perchlorates, where our DFT code's match a calculation with all the electrons."}, "notes": ["A Bader charge is not an oxidation state: in a salt it's usually smaller, and in an alloy it also counts how the atoms share the space.", "Our own script averages the atoms' charges, and gives any maximum of the density on a bond between two like atoms of a non-metal or metalloid to those atoms.", "The values leave out spin–orbit coupling.", "The remaining notes are on the crystal's structure and ground state.", "The gap in r²SCAN+rVV10 is typically 20 to 30% too narrow, by our tests."], "structure": {"cell": {"a": 6.504, "b": 11.274, "c": 7.647, "beta": 106.44}, "sites": [["K", "4g", 0, 0.1668, 0], ["Pt", "2c", 0, 0, 0.5], ["Rh", "4h", 0, 0.3323, 0.5], ["Se", "4i", 0.2797, 0, 0.3266], ["Se", "8j", 0.2258, 0.1663, 0.6718]], "relaxed_in": "r²SCAN+rVV10", "starting_structure": "a calculated one from the Alexandria database"}, "values": {"mean_charges_e": {"K": 0.8, "Pt": 0.2, "Rh": 0.36, "Se": -0.42}, "mean_basin_volumes_Å3": {"K": 21.8, "Pt": 18.0, "Rh": 15.8, "Se": 28.6}}, "ground_state": {"method": "r²SCAN+rVV10", "program": "our DFT code", "energy_above_hull_meV_per_atom": 9, "magnetic_order": "none"}, "run_times": {"this_property": ["Our DFT code, r²SCAN+rVV10 single point with Bader charges (11 atoms, 180 k-points): 15 s on 16 vCPUs (Intel Xeon)."]}}